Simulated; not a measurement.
{"formula": "MgZn2Br6·6H2O", "space_group": "Immm", "property": "effective masses", "method": {"name": "r²SCAN+rVV10 without spin–orbit coupling or phonons, as the bare bands' conductivity masses, averaged over each edge's carriers at 300 K", "program": "The DFT code and BoltzTraP2 26.3.1"}, "notes": ["A carrier's mass is the harmonic mean over directions.", "The distance to the next band is the least at one k-point, among the states within 0.1 eV of the edge.", "The remaining notes are on the crystal's structure and ground state.", "In a crystal of molecules, the gap in r²SCAN+rVV10 was typically 35 to 45% narrower than by G₀W₀ in our tests."], "caution": "Some of these results are doubtful; see the notes after them.", "structure": {"cell": {"a": 7.613, "b": 10.109, "c": 10.613}, "sites": [["Mg", "2a", 0, 0, 0], ["Zn", "4j", 0.5, 0, 0.3488], ["O", "4i", 0, 0, 0.193], ["O", "8n", 0.1878, 0.1465, 0], ["H", "8l", 0, 0.0784, 0.2457], ["H", "16o", 0.2632, 0.1615, 0.0725], ["Br", "4f", 0.2449, 0.5, 0], ["Br", "8l", 0, 0.3098, 0.2845]], "relaxed_in": "r²SCAN+rVV10", "starting_structure": "a calculated one from the Materials Project"}, "values": {"electron_mass_mₑ": 0.4, "electron_masses_by_direction_mₑ": {"along a": 0.38, "along b": 0.4, "along c": 0.41}, "electron_density_of_states_mass_mₑ": 0.39, "effective_density_of_conduction_states_at_300_K_per_cm3": 6.1e+18, "conduction_bottom_at": "Γ", "distance_to_the_next_conduction_band_eV": 0.64, "hole_mass_mₑ": 3.3, "hole_masses_by_direction_mₑ": {"along a": 1.3, "along c": 13, "along b": 15}, "hole_density_of_states_mass_mₑ": 4.9, "effective_density_of_valence_states_at_300_K_per_cm3": 2.7e+20, "valence_top_at": "Γ", "distance_to_the_next_valence_band_eV": 0.0}, "ground_state": {"method": "r²SCAN+rVV10", "program": "dft", "energy_above_hull_meV_per_atom": 0, "magnetic_order": "none"}, "notes_on_the_results": {"on_the_method": {"known_error": "We have no test on crystals of molecules or on bands as narrow as its holes', whose masses depend strongly on the functional, and whose real carriers often hop as small polarons."}}, "run_times": {"this_property": ["r²SCAN+rVV10 single point with band energies, 6 runs (27 atoms, 3×3×3 k-mesh): from 6 s (bands at 33 k-points) to 40 s (bands at 320 k-points) on 16 vCPUs, summing to 96 s.", "BoltzTraP2, band interpolation and Boltzmann transport (27 atoms, 9 bands, 332 irreducible k-points): 12 s on 4 vCPUs (AMD EPYC).", "Together these used 26 vCPU-minutes."]}}